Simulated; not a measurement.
{"material": "amorphous La₂O₃", "defect": "interstitial B", "method": "These results are calculated by density functional theory, in the hybrid HSE06 unless a key names another functional. The film is modelled by 6 periodic cells, with no surface, which were chosen from 9 for a low energy and a wide gap. First the learned potential PET-MAD-S 1.6 quenched them from the melt at about 400 K/ps, with springs to keep hot anions from pairing. r²SCAN then aged each by keeping whichever of over 100 local disturbances lowered it, and r²SCAN+rVV10 relaxed it to zero stress. Plain r²SCAN then relaxed its atoms once more. Each site is a random hollow of a cell. The film only relaxes about the defect, and isn't melted or annealed with it, so an impurity that was there during growth may be bonded otherwise. The search can move the defect by a bond or more, and to another place at each charge. Our plane-wave PAW DFT code relaxed each charge at fixed volume and spin, first in r²SCAN (500 eV) from distorted starts and from the neighbouring charges' structures, and then in HSE06 (450 eV) from the best of those, at Γ. Spin–orbit coupling and zero-point motion are left out. Charged cells have Kumagai and Oba's correction, and vertical levels that of Gake et al., both in our own code, with the film's dielectric constants from perturbation theory in r²SCAN, at Γ in one to three of its cells.", "known_error": "In our tests, mostly on vacancies, H and main-group guests in oxides and nitrides, a site's thermodynamic level in HSE06 moved by 0.05 eV in VASP at the same structures (root mean square), by 0.2 in a cell four times as large, and by 0.2 with 60% more starts, which moved a mean of six sites by 0.1. Most hardly moved, and a few by 1 eV or more. Those starts moved HSE06's vertical levels by 0.4 eV, and formation energies in both HSE06 and r²SCAN by 0.2, apart from two sites in Si₃N₄. Where we compared them, HSE06's gaps of such cells lay from about 1.5 eV under measured ones (SiO₂ and AlN) to about 1 over (Nb₂O₅), so whether a level near an edge is in a real film's gap isn't settled.", "check_against_measurements": "In HSE06, eleven vertical levels in amorphous oxides were 0.9 eV from measured absorption, photoemission and detrapping energies (root mean square), which misses our bar of 0.6, though an absorption also has the attraction that these leave out. The error in a change was 1.2 eV, against 2.1 for predicting none. HSE06's thermodynamic levels in two silicate glasses failed against redox potentials in melts: under 80% of pairs were in order, and changes were worse than predicting none. A melt compensates each charge and these cells don't, and the errors follow the defect's charge, by about 1 eV for each unit.", "definitions": "A level is the Fermi level at which two relaxed charges are equal in energy, whatever barrier lies between them. A vertical level keeps the atoms of its first charge, and has no attraction between electron and hole. Each method's edges are its own highest filled and lowest empty levels of the same cell with nothing added. They can be tail states, and they and the film's own traps can lie on the miscoordinated atoms that a fast quench leaves. U is the level at which a charge gains an electron less that at which it loses one. It is given only at sites where every carrier is on or beside the defect, and the spin on the B changes in both steps with no bond between anions made or broken, so its mean needn't be the difference of the mean levels. A carrier counts as spread if under about half of it lies in a sphere of 15 atoms' volume. So small a cell can't hold a shallow, hydrogen-like state. A state with no unpaired electron is spin-restricted. Each method has its own state of each charge, which is the lowest that it found, except that one with a spread carrier has to be 0.7 eV lower to count, and one with a carrier trapped elsewhere 0.5 eV. Charges that weren't tried can be lower, as the film itself can trap further carriers. A bond is any contact within 0.45 Å of the covalent radii's sum that no third atom bridges at over 80°. Formation energies have the Fermi level at the method's own valence edge, and exchange atoms with α-rhombohedral B. They leave out what the glass itself gained, where undoing the defect shows a gain. If the B held all the change, its formal valence would be the charge. An atom's spin or share is that in its Voronoi cell.", "charges_tried": ["+3", "+2", "+1"], "site": "3 of 6", "caution": "Some of these results are doubtful; see the notes after them.", "place_angstrom": [2.4, 10.12, 2.98], "the_host_cells_atoms_by_number_of_bonds_in_r2scan": {"La": {"5": 4, "6": 26, "7": 11, "8": 1}, "O": {"3": 3, "4": 49, "5": 10, "6": 1}}, "structure_before_relaxing_made_from_the_r2scan_host": {"lattice_angstrom": [[12.016, 0.162, -0.108], [0.164, 12.496, -0.089], [-0.107, -0.09, 12.37]], "positions_angstrom": {"La1": [8.09, 1.04, 2.44], "La2": [10.42, 8.41, 5.29], "La3": [-0.1, 2.39, 2.33], "La4": [3.98, 11.62, 10.92], "La5": [6.99, 3.82, 8.95], "La6": [6.84, 1.63, 11.67], "La7": [10.46, 0.33, 5.22], "La8": [6.87, 6.96, 11.58], "La9": [8.24, 8.17, 2.29], "La10": [6.95, 2.65, 5.37], "La11": [9.88, 7.03, 9.17], "La12": [1.73, 8.96, 7.64], "La13": [0.61, 5.46, 6.5], "La14": [4.09, 5.59, 7.23], "La15": [5.44, 10.59, 2.0], "La16": [4.31, 4.54, 11.42], "La17": [10.5, 10.83, 1.85], "La18": [5.06, 8.24, 4.88], "La19": [2.74, 5.06, 3.24], "La20": [1.53, 2.1, 5.25], "La21": [10.28, 0.56, 11.14], "La22": [1.36, 2.12, 11.33], "La23": [0.82, 9.83, 11.17], "La24": [10.09, 4.97, 3.71], "La25": [1.81, 8.53, 3.94], "La26": [10.39, 3.1, 8.25], "La27": [7.29, 0.26, 8.06], "La28": [10.23, 10.38, 8.37], "La29": [7.69, 10.49, 11.68], "La30": [0.91, -0.04, 8.38], "La31": [6.61, 9.13, 8.41], "La32": [4.17, 1.62, 1.96], "La33": [3.94, 2.12, 8.11], "La34": [3.46, 7.8, 0.71], "La35": [1.84, 11.6, 1.88], "La36": [6.62, 4.45, 1.97], "La37": [7.77, 6.21, 6.21], "La38": [7.89, 10.69, 4.97], "La39": [4.38, 11.75, 5.57], "La40": [9.56, 4.2, 12.11], "La41": [11.58, 7.22, 1.03], "La42": [1.01, 6.06, 10.17], "O43": [9.82, 9.05, 0.65], "O44": [1.26, 7.61, 11.94], "O45": [11.86, 8.51, 9.18], "O46": [8.92, 2.59, 10.29], "O47": [5.72, 7.41, 7.06], "O48": [6.34, 10.86, 6.94], "O49": [0.58, 9.56, 2.28], "O50": [10.22, 6.06, 5.81], "O51": [6.15, 2.35, 3.12], "O52": [3.91, 8.79, 2.81], "O53": [0.32, 0.38, 3.64], "O54": [2.62, 3.73, 6.58], "O55": [11.26, 2.4, 12.38], "O56": [11.62, 11.53, 9.78], "O57": [3.37, 6.47, 4.98], "O58": [8.02, 0.51, 4.67], "O59": [4.53, 4.22, 9.1], "O60": [2.13, 6.62, 8.14], "O61": [2.72, 0.95, 9.76], "O62": [5.93, 1.59, 9.54], "O63": [8.09, 8.43, 10.17], "O64": [5.25, 2.86, 0.33], "O65": [6.81, 4.64, 11.18], "O66": [5.87, 10.48, 10.16], "O67": [5.72, 10.38, 4.26], "O68": [11.59, 5.16, 8.44], "O69": [8.32, 2.35, 7.31], "O70": [7.88, 10.73, 2.4], "O71": [11.08, 4.86, 1.6], "O72": [0.34, 4.13, 4.52], "O73": [11.8, 1.82, 9.55], "O74": [8.12, 6.11, 1.14], "O75": [1.67, 6.81, 2.33], "O76": [3.26, 9.58, 5.79], "O77": [7.74, 4.77, 4.2], "O78": [6.17, 4.46, 6.73], "O79": [0.59, 7.74, 5.82], "O80": [8.89, 12.37, 12.69], "O81": [10.71, 6.13, 11.22], "O82": [5.46, 1.21, 6.56], "O83": [3.86, 12.18, 3.16], "O84": [8.54, 5.4, 8.36], "O85": [1.99, 4.29, 11.29], "O86": [2.57, 0.61, 6.73], "O87": [9.27, 11.73, 6.82], "O88": [14.35, 10.63, 9.37], "O89": [2.57, 0.74, 0.43], "O90": [5.75, -0.14, 0.42], "O91": [3.02, 10.16, 12.54], "O92": [4.43, 5.47, 1.65], "O93": [7.6, 8.12, 4.58], "O94": [12.02, 11.83, 0.25], "O95": [8.65, 11.66, 9.81], "O96": [4.6, 6.82, 11.29], "O97": [10.21, 10.54, 4.2], "O98": [9.96, 2.22, 3.42], "O99": [6.44, 8.77, 0.72], "O100": [10.35, 7.37, 3.17], "O101": [0.09, 10.6, 7.09], "O102": [2.34, 2.74, 2.95], "O103": [8.15, 2.97, 0.99], "O104": [11.69, 1.76, 6.62], "O105": [8.92, 8.48, 7.31], "B106": [2.4, 10.12, 2.98]}}, "gap_in_hse06_ev": 4.67, "gap_in_r2scan_ev": 3.67, "levels": [{"charges": "+3/+2", "above_valence_edge_in_hse06_ev": 3.59, "below_conduction_edge_in_hse06_ev": 1.07, "above_valence_edge_in_r2scan_ev": 2.75}, {"charges": "+2/+1", "above_valence_edge_in_hse06_ev": 2.71, "below_conduction_edge_in_hse06_ev": 1.96, "above_valence_edge_in_r2scan_ev": 2.08}, {"charges": "+3/+1", "above_valence_edge_in_hse06_ev": 3.15, "below_conduction_edge_in_hse06_ev": 1.52, "above_valence_edge_in_r2scan_ev": 2.42}], "vertical_levels": [{"from_charge": "+2", "to_charge": "+3", "above_valence_edge_in_hse06_ev": 0.72, "below_conduction_edge_in_hse06_ev": 3.94}, {"from_charge": "+2", "to_charge": "+1", "above_valence_edge_in_hse06_ev": 3.97, "below_conduction_edge_in_hse06_ev": 0.7}, {"from_charge": "+1", "to_charge": "+2", "above_valence_edge_in_hse06_ev": 1.49, "below_conduction_edge_in_hse06_ev": 3.18}], "u_by_charge_in_hse06_ev": {"+2": -0.89}, "gained_by_the_glass_itself_in_hse06_ev": 1.29, "gained_by_the_glass_itself_in_r2scan_ev": 1.46, "states_in_hse06": [{"charge": "+3", "unpaired_electrons": 0, "lowest_of_the_charges_tried_at_fermi_levels": "below 3.15 eV", "correction_included_in_hse06_ev": 0.46, "bonds_of_the_added_B": "O at 1.37, O at 1.38, O at 1.41 Å", "unpaired_electrons_tried_in_either_method": [0], "starts": {"HSE06": 1, "r²SCAN": 13}, "largest_force_ev_per_angstrom": 0.024, "relaxed_positions_of_atoms_that_moved_over_0.15_angstrom": {"La1": [9.69, 1.66, 2.48], "La2": [10.18, 8.42, 5.35], "La3": [0.78, 3.91, 1.73], "La4": [4.34, 12.06, 10.5], "La5": [6.95, 3.58, 8.96], "La6": [7.15, 1.48, 11.95], "La7": [10.5, -0.17, 5.51], "La8": [6.58, 6.93, 11.49], "La10": [6.99, 2.47, 5.36], "La13": [0.6, 5.59, 6.68], "La14": [4.14, 5.66, 7.46], "La15": [5.18, 10.53, 1.66], "La16": [4.44, 4.07, 11.36], "La17": [10.32, 10.84, 1.89], "La18": [5.2, 8.4, 5.14], "La19": [3.42, 4.64, 3.98], "La20": [0.98, 2.32, 5.03], "La21": [10.46, 0.54, 11.19], "La22": [1.51, 2.22, 11.11], "La23": [0.99, 9.9, 11.11], "La24": [10.32, 5.15, 3.74], "La25": [1.75, 7.97, 4.05], "La27": [7.11, 0.02, 8.22], "La31": [6.84, 9.08, 8.2], "La33": [3.9, 2.15, 7.57], "La34": [3.29, 6.92, 0.84], "La35": [1.41, 12.48, 1.64], "La36": [6.68, 4.39, 2.17], "La37": [7.79, 5.94, 6.22], "La38": [7.61, 11.06, 4.58], "La39": [4.02, 11.65, 5.26], "La40": [9.21, 4.49, 12.01], "La41": [11.42, 7.41, 0.87], "O46": [9.01, 2.61, 10.5], "O47": [5.84, 7.26, 7.16], "O48": [6.04, 10.32, 6.45], "O49": [1.06, 9.58, 2.28], "O51": [5.32, 3.04, 3.69], "O52": [3.33, 8.85, 2.32], "O53": [-0.56, -0.03, 3.35], "O54": [2.82, 3.87, 6.36], "O55": [11.97, 1.98, 12.74], "O56": [11.76, 11.57, 9.72], "O57": [3.55, 6.64, 5.09], "O58": [8.45, 0.78, 4.31], "O59": [4.42, 4.0, 9.07], "O61": [2.79, 1.16, 9.4], "O62": [5.9, 1.39, 9.82], "O64": [5.61, 2.79, 0.63], "O66": [6.11, 10.79, 9.67], "O67": [5.5, 10.32, 3.86], "O68": [11.66, 5.09, 8.6], "O69": [8.15, 2.09, 7.53], "O70": [7.79, 10.5, 2.25], "O71": [10.84, 5.18, 1.38], "O72": [0.75, 4.66, 4.6], "O74": [7.88, 6.17, 0.99], "O75": [1.65, 6.22, 2.34], "O76": [3.02, 9.52, 5.64], "O77": [8.08, 4.42, 4.28], "O78": [6.14, 4.27, 6.75], "O79": [0.44, 7.83, 5.95], "O80": [9.08, 12.54, 12.9], "O82": [5.52, 0.83, 6.4], "O83": [3.62, 12.19, 2.97], "O84": [8.6, 5.13, 8.39], "O85": [1.98, 4.41, 11.85], "O86": [2.37, 0.74, 6.37], "O87": [8.93, 11.41, 6.82], "O88": [14.48, 10.79, 9.29], "O89": [2.91, 0.97, 0.1], "O90": [5.84, -0.41, 0.09], "O91": [2.58, 10.33, 13.05], "O92": [4.57, 5.37, 2.0], "O93": [7.57, 7.89, 4.6], "O94": [11.94, 11.57, 0.15], "O95": [8.84, 11.69, 9.95], "O96": [4.37, 6.33, 11.26], "O97": [9.88, 10.41, 4.21], "O98": [11.27, 3.02, 3.29], "O99": [6.29, 8.77, 0.53], "O100": [10.39, 7.52, 3.15], "O101": [-0.08, 10.76, 7.03], "O103": [8.4, 3.07, 1.16], "O104": [11.49, 1.77, 6.62], "O105": [9.0, 8.34, 7.45], "B106": [2.32, 9.63, 1.74]}}, {"charge": "+2", "unpaired_electrons": 1, "carriers": "on or beside the defect", "correction_included_in_hse06_ev": 0.31, "bonds_of_the_added_B": "O at 1.31, O at 1.33, La at 2.82 Å", "atoms_with_most_spin": [{"atom": "B106", "spin": 0.52}, {"atom": "O53", "spin": 0.11, "from_the_added_atom_angstrom": 1.3, "bonds": "B at 1.33, La at 2.74, La at 2.83, La at 2.85, La at 2.89 Å"}], "other_minima": [{"uncorrected_energy_over_this_in_hse06_ev": 0.35, "unpaired_electrons": 1, "carriers": "some trapped elsewhere in the film"}], "unpaired_electrons_tried_in_either_method": [1], "starts": {"HSE06": 2, "r²SCAN": 22}, "largest_force_ev_per_angstrom": 0.013, "relaxed_positions_of_atoms_that_moved_over_0.15_angstrom": {"La1": [8.55, 1.56, 2.56], "La2": [10.29, 8.33, 5.12], "La3": [1.03, 3.92, 1.58], "La4": [4.34, 11.91, 10.47], "La5": [6.88, 3.63, 9.02], "La6": [7.14, 1.36, 11.79], "La7": [10.41, -0.25, 5.7], "La8": [6.63, 7.01, 11.34], "La9": [7.94, 8.24, 2.23], "La10": [6.86, 2.41, 5.46], "La11": [9.82, 6.86, 8.98], "La14": [4.1, 5.67, 7.48], "La15": [4.95, 10.44, 1.51], "La16": [4.56, 4.09, 11.74], "La17": [10.72, 10.9, 1.92], "La18": [5.14, 8.25, 4.75], "La19": [3.27, 4.72, 3.96], "La20": [1.14, 2.17, 5.11], "La21": [10.63, 0.65, 11.33], "La22": [1.73, 2.47, 10.84], "La23": [1.19, 9.96, 11.18], "La24": [10.25, 4.87, 3.61], "La25": [1.81, 8.26, 3.87], "La27": [7.19, 0.07, 8.32], "La28": [10.27, 10.29, 8.66], "La29": [7.8, 10.4, 11.49], "La31": [6.86, 9.11, 7.88], "La32": [4.65, 1.74, 2.35], "La33": [3.93, 2.16, 7.69], "La34": [3.24, 6.99, 0.88], "La35": [2.0, 12.75, 1.27], "La36": [6.69, 4.81, 2.51], "La37": [7.75, 5.86, 6.14], "La38": [7.44, 11.35, 4.63], "La39": [3.98, 11.67, 5.27], "La40": [9.19, 4.54, 12.16], "La41": [11.3, 7.48, 0.98], "La42": [0.93, 6.2, 10.25], "O43": [9.57, 9.32, 0.73], "O44": [1.17, 7.73, 12.04], "O46": [9.08, 2.58, 10.75], "O47": [5.83, 7.24, 7.02], "O48": [5.89, 10.2, 6.0], "O49": [0.1, 9.02, 2.58], "O51": [5.25, 3.4, 3.91], "O52": [3.82, 8.55, 2.58], "O53": [0.17, 0.08, 3.64], "O54": [2.7, 3.79, 6.37], "O55": [12.37, 2.04, 12.52], "O56": [11.76, 11.52, 9.84], "O57": [3.43, 6.58, 5.25], "O58": [8.73, 0.92, 4.79], "O59": [4.22, 3.96, 9.28], "O61": [2.82, 1.01, 9.36], "O62": [5.92, 1.43, 9.82], "O63": [8.11, 8.45, 9.91], "O64": [6.18, 2.76, 0.93], "O66": [6.15, 10.78, 9.44], "O67": [6.64, 13.2, 3.31], "O69": [8.18, 2.12, 7.69], "O70": [6.44, 9.8, 3.24], "O71": [11.09, 5.17, 1.37], "O72": [0.53, 4.34, 4.52], "O74": [7.79, 6.34, 0.89], "O75": [1.76, 6.19, 2.48], "O76": [2.92, 9.66, 5.54], "O77": [8.09, 4.18, 4.5], "O78": [6.01, 4.19, 6.91], "O80": [9.04, 12.57, 12.96], "O81": [10.56, 6.28, 11.13], "O82": [5.51, 0.73, 6.56], "O83": [3.77, 12.05, 2.89], "O84": [8.6, 5.05, 8.34], "O85": [1.92, 4.61, 11.85], "O86": [2.45, 0.67, 6.43], "O87": [8.83, 11.22, 6.94], "O88": [14.45, 10.69, 9.12], "O89": [3.32, 1.67, 0.05], "O90": [5.98, -0.55, -0.05], "O91": [3.04, 10.95, 12.28], "O92": [4.36, 5.04, 1.68], "O93": [6.82, 6.82, 3.97], "O94": [12.25, 11.68, 0.29], "O95": [8.91, 11.87, 9.99], "O96": [4.48, 6.4, 11.42], "O97": [9.56, 10.46, 4.03], "O98": [11.1, 2.39, 3.18], "O99": [6.49, 8.96, 0.35], "O100": [9.93, 7.21, 3.13], "O101": [-0.16, 10.65, 7.13], "O102": [2.36, 2.48, 3.03], "O103": [8.73, 3.68, 1.81], "O104": [11.52, 1.61, 6.67], "O105": [8.84, 8.11, 7.03], "B106": [-0.58, 13.43, 3.12]}}, {"charge": "+1", "unpaired_electrons": 0, "carriers": "on or beside the defect", "lowest_of_the_charges_tried_at_fermi_levels": "above 3.15 eV", "correction_included_in_hse06_ev": 0.09, "bonds_of_the_added_B": "O at 1.37, O at 1.38, La at 2.64, La at 2.83, La at 2.88 Å", "unpaired_electrons_tried_in_either_method": [0, 2], "starts": {"HSE06": 1, "r²SCAN": 38}, "largest_force_ev_per_angstrom": 0.021, "relaxed_positions_of_atoms_that_moved_over_0.15_angstrom": {"La1": [8.65, 1.51, 2.64], "La2": [10.29, 8.29, 5.08], "La3": [1.05, 3.93, 1.57], "La4": [4.34, 11.93, 10.49], "La5": [6.86, 3.63, 9.03], "La6": [7.14, 1.4, 11.84], "La7": [10.37, -0.25, 5.66], "La8": [6.63, 7.04, 11.34], "La9": [7.93, 8.25, 2.24], "La10": [6.81, 2.41, 5.45], "La11": [9.8, 6.86, 8.97], "La14": [4.09, 5.68, 7.48], "La15": [4.93, 10.45, 1.51], "La16": [4.54, 4.12, 11.74], "La17": [10.73, 10.91, 1.96], "La19": [3.26, 4.71, 3.97], "La20": [1.08, 2.12, 5.03], "La21": [10.61, 0.65, 11.34], "La22": [1.71, 2.47, 10.84], "La23": [1.19, 9.97, 11.18], "La24": [10.25, 4.79, 3.61], "La25": [1.81, 8.25, 3.9], "La26": [10.29, 3.02, 8.33], "La27": [7.18, 0.08, 8.34], "La28": [10.25, 10.29, 8.66], "La29": [7.81, 10.43, 11.53], "La31": [6.87, 9.13, 7.87], "La32": [4.65, 1.72, 2.34], "La33": [3.89, 2.17, 7.67], "La34": [3.23, 7.02, 0.89], "La35": [1.95, 12.76, 1.32], "La36": [6.69, 4.78, 2.5], "La37": [7.74, 5.85, 6.13], "La38": [7.4, 11.33, 4.65], "La39": [3.94, 11.66, 5.28], "La40": [9.18, 4.54, 12.16], "La41": [11.29, 7.47, 1.03], "La42": [0.9, 6.21, 10.27], "O43": [9.53, 9.31, 0.74], "O44": [1.15, 7.74, 12.07], "O46": [9.07, 2.58, 10.76], "O47": [5.83, 7.25, 7.01], "O48": [5.84, 10.19, 6.01], "O49": [0.03, 8.97, 2.71], "O50": [10.28, 5.92, 5.73], "O51": [5.23, 3.39, 3.9], "O52": [3.79, 8.57, 2.58], "O53": [0.34, 0.14, 3.57], "O54": [2.71, 3.83, 6.39], "O55": [12.34, 2.06, 12.52], "O57": [3.41, 6.58, 5.25], "O58": [8.6, 0.88, 4.94], "O59": [4.22, 3.96, 9.28], "O61": [2.79, 1.01, 9.36], "O62": [5.93, 1.44, 9.86], "O63": [8.11, 8.46, 9.9], "O64": [6.08, 2.83, 0.88], "O66": [6.14, 10.79, 9.45], "O67": [6.63, 13.18, 3.29], "O69": [8.16, 2.13, 7.73], "O70": [6.4, 9.78, 3.24], "O71": [11.09, 5.15, 1.37], "O72": [0.56, 4.33, 4.49], "O74": [7.78, 6.34, 0.9], "O75": [1.72, 6.21, 2.46], "O76": [2.89, 9.66, 5.56], "O77": [8.08, 4.15, 4.49], "O78": [5.99, 4.2, 6.9], "O80": [8.99, 12.54, 12.93], "O81": [10.56, 6.28, 11.14], "O82": [5.46, 0.73, 6.57], "O83": [3.77, 12.06, 2.9], "O84": [8.59, 5.05, 8.34], "O85": [1.92, 4.62, 11.85], "O86": [2.42, 0.67, 6.43], "O87": [8.77, 11.16, 6.96], "O88": [14.43, 10.69, 9.11], "O89": [3.29, 1.67, 0.04], "O90": [5.96, -0.52, -0.03], "O91": [3.04, 10.95, 12.29], "O92": [4.35, 5.09, 1.7], "O93": [6.8, 6.81, 3.98], "O94": [12.24, 11.66, 0.29], "O95": [8.91, 11.86, 9.98], "O96": [4.47, 6.44, 11.41], "O97": [9.48, 10.4, 4.03], "O98": [11.05, 2.3, 3.35], "O99": [6.48, 8.98, 0.36], "O100": [9.89, 7.15, 3.12], "O101": [-0.18, 10.65, 7.13], "O102": [2.38, 2.51, 3.0], "O103": [8.71, 3.62, 1.77], "O104": [11.48, 1.59, 6.68], "O105": [8.83, 8.07, 7.02], "B106": [-0.68, 13.28, 3.19]}}], "notes_on_the_results": {"caution": ["This cell began to crystallise in the search, at one charge or more, by the strength of its Bragg reflections. So its levels and bonds needn't be an amorphous film's, and its searched states are given no formation energy."]}}